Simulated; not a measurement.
{"formula": "NbMo5", "space_group": "C2/m", "property": "orbital make-up of the electronic states", "method": {"name": "r²SCAN, with Löwdin's projections of the states", "program": "our DFT code", "known_error": "In our tests on 61 crystals, our DFT code and VASP agreed within 0.05 eV on a centre and 1 point on a share nine times in ten, but another choice of orbitals often changes a share by 10 to 60% of itself, and typically moves a centre by 0.1 eV, or by 0.3 for an early metal's d and 0.7 for a metal's p."}, "notes": ["Our DFT code projects the states on free atoms' orbitals, made orthogonal by Löwdin's method, and our own script averages over energy, so counts and shares are approximate.", "A shell's centre is the mean energy of the middle 80% of its filled states, over all its element's atoms, and its marks are the means around their 10% and 90% points. Its count includes its share of the bonds, so a formally empty shell has one too.", "Energies are from the Fermi level, and states are counted down to −17 eV. A shell may have gaps between its marks, so its centre is a mean and needn't be a level. Weight in a distant band can pull a mark far out, and the centre too.", "Densities of states are of both spins, and are converged to about 5%, except beside narrow peaks and in dips. Those at the Fermi level are averaged over about 0.1 eV, so beside a steep edge they take in its tail.", "The rest of the states lies in shells that aren't named, such as most elements' outer s, or in no orbital, as between the atoms. Most metals' empty p shells aren't projected on, so their neighbours' counts and shares take in part of that weight."], "structure": {"cell": {"a": 9.522, "b": 4.492, "c": 5.487, "beta": 125.23}, "sites": [["Nb", "2a", 0, 0, 0], ["Mo", "2c", 0, 0, 0.5], ["Mo", "4i", 0.3315, 0, 0.9995], ["Mo", "4i", 0.3351, 0, 0.503]], "relaxed_in": "r²SCAN", "starting_structure": "a calculated one from the Alexandria database"}, "values": {"filled_shells": {"Nb 4d": {"electrons_per_atom": 4.2, "centre_eV": -2.61, "lower_mark_eV": -4.5, "upper_mark_eV": -0.8}, "Mo 4d": {"electrons_per_atom": 5.2, "centre_eV": -2.73, "lower_mark_eV": -4.5, "upper_mark_eV": -1.0}}, "states_at_the_fermi_level_per_eV_per_atom": 0.5, "mean_states_per_eV_per_atom_in_ranges_from_the_fermi_level": {"−1.5 to 0 eV": 0.81, "−0.3 to 0 eV": 0.48, "0 to 0.3 eV": 0.51, "0 to 1.5 eV": 0.81}, "shares_at_the_fermi_level_percent": {"Mo 4d": 71, "Nb 4d": 13, "the rest": 16}, "states_at_the_fermi_level_per_eV_per_atom_of_its_element": {"Nb 4d": 0.39, "Mo 4d": 0.43}}, "ground_state": {"method": "r²SCAN", "program": "our DFT code", "energy_above_hull_meV_per_atom": 2, "magnetic_order": "none"}, "notes_on_the_results": {"notes": ["Within 1.5 eV of the Fermi level the density of states, per eV and atom and averaged over about 0.1 eV, is highest (1.74) at the lower end of that range. Within 1.5 eV of the Fermi level it is lowest (0.46) at −0.25 eV."]}, "run_times": {"this_property": ["Our DFT code, r²SCAN single point with density of states (6 atoms, 10×10×10 k-mesh, 19×19×19 k-mesh for the density of states): 45 s on 16 vCPUs (AMD EPYC)."]}}